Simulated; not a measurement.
{"formula": "Ca3SbBO3", "space_group": "P6_3/mmc", "property": "point defect", "of": {"defect": "V on Ca's site", "site": ["Ca", "4f", "1/3", "2/3", 0.6135]}, "method": {"name": "r²SCAN supercell at one k-point, searched from several starting structures in PBEsol, corrected for its size, and set against HSE06's band edges", "program": "VASP 6.6.1, with our DFT code for the band edges and the permittivity, and pydefect 0.10.1 for the correction", "known_error": "Twenty-nine levels of Ti to Cu, nearly all in tetrahedral semiconductors, were 0.2 eV from measured ones on average, but both in gaps of over 3.5 eV were 0.8 too high; formation energies were 0.5 eV off for Schottky and Frenkel pairs, nearly all in halides, and a like calculation of neutral oxygen vacancies was 0.8 eV off."}, "notes": ["The band edges are HSE06's, by our DFT code, 2.9 eV apart. Aligned by the mean electrostatic potential, HSE06's valence-band top lies 0.21 eV below r²SCAN's, and its conduction-band bottom 0.16 eV above r²SCAN's, whose gap is 2.53 eV with the supercell's settings. These values leave out spin–orbit coupling, which narrows the ground state's gap by 0.16 eV. Unless it is said below, a deep level stays put while those edges move, so its depth changes by that edge's shift.", "Only the nearest neighbours are listed, so longer bonds may be left out.", "The remaining notes are on the crystal's structure and ground state.", "The gap in r²SCAN is typically 20 to 30% too narrow, by our tests.", "With spin–orbit coupling a gap in r²SCAN is usually too narrow, so it needn't be nearer the real one than the gap without."], "caution": "Some of these results are doubtful; see the notes after them.", "structure": {"cell": {"a": 5.132, "c": 12.781}, "sites": [["Ca", "2b", 0, 0, 0.25], ["Ca", "4f", "1/3", "2/3", 0.6135], ["Sb", "2a", 0, 0, 0], ["B", "2c", "1/3", "2/3", 0.25], ["O", "6h", 0.4879, 0.9758, 0.25]], "relaxed_in": "r²SCAN", "starting_structure": "a calculated one, made by putting other elements into a structure from the Materials Project or the Crystallography Open Database and relaxing it with the learned potential PET-OMat"}, "values": {"stable_charges": null, "transition_levels": null, "formation_energy_with_fermi_level_at_valence_band_top_eV": null, "formation_energy_with_fermi_level_in_mid_gap_eV": null}, "ground_state": {"method": "r²SCAN", "program": "our DFT code", "energy_above_hull_meV_per_atom": 0, "magnetic_order": "none"}, "notes_on_the_results": {"notes": ["Charges from +3 to −3 were calculated, in a supercell of 64 atoms whose images lie 10.3 Å apart. There, at one mean-value k-point, away from Γ, VASP relaxed 35 defect structures with PBEsol, and then, with r²SCAN, the best at each charge that the defect held. A relaxation stops, often at its first step in the second functional, once it is predicted to gain under 4 meV more in the first or 8 meV in the second, and that gain is counted. One that runs out of steps may have up to 50 meV left. The size correction (after Kumagai and Oba) uses a static permittivity of 10.0 to 13.8 by axis. Of two sites it is on the one that is lowest at a charge of +3, by 0.07 eV in PBEsol. Its other charges were started only there, and on another site its levels may differ.", "The defect's levels aren't settled, since at a charge of +2 a run didn't finish or didn't settle.", "The study goes on without counting those runs of the defect, so none of the numbers below is settled. That leaves no calculated state at a charge of +2, though one there may be stable. It may lie far lower, so any formation energy below may be far too high, and any charge beyond those that were calculated is a guess. As the Fermi level rises through the gap, the defect's charge goes from +1 to 0, then −2. (+1/0) lies 0.35 eV above the valence-band top and 2.54 eV below the conduction-band bottom. (0/−2) lies 2.64 eV above the valence-band top and 0.26 eV below the conduction-band bottom. It takes more than one electron at once (negative U), and there the charge −1 lies 0.15 eV higher.", "At a charge of +1, with two unpaired electrons and 90% of the atoms' spin on one V, it has 3 O at 2.11 Å and 3 Sb at 3.05 to 3.33 Å, where Ca had 3 O at 2.36 Å and 3 Sb at 3.30 Å. At a charge of 0, with three unpaired electrons and 97% of the atoms' spin on one V, it has 3 O at 2.17 Å and 3 Sb at 3.28 Å, where Ca had 3 O at 2.36 Å and 3 Sb at 3.30 Å. At a charge of −2, with five unpaired electrons and 90% of the atoms' spin on one V, it has 3 Sb at 2.96 Å, 3 Ca at 3.35 Å and 1 B at 3.47 Å, where Ca had 3 O at 2.36 Å and 3 Sb at 3.30 Å (of which 3 O are now 3.72 Å away), and lies 1.2 Å off the site.", "Formation energy, not settled: 1.12 eV with the Fermi level in mid-gap (0.77 eV at the valence-band top and 0.60 eV at the conduction-band bottom), under the conditions of growth that favour the defect most, with chemical potentials, counted from the elements at 0 K, of −0.54 eV for V and −2.32 eV for Ca, in equilibrium with solid Ca₃(BO₃)₂ from the Materials Project, solid VB from the Materials Project, solid V₃Sb₄ from Alexandria and solid CaV₂O₄ from the Materials Project.", "At a charge of −2 the defect can capture a hole from the valence-band top, which frees 2.49 eV. Its luminescence isn't settled, since its levels aren't, so these numbers are only for information. The atoms then move, by 9.8 amu^½ Å in mass-weighted distance, and give 0.42 eV to phonons, so the emission peaks at 2.07 eV. Of that relaxation, 0.16 eV is the correction for the cell's size, mostly for the ions' polarisation beyond it. The motion and its forces are only those within the cell. By the forces that set off that motion, the phonons' mean energy is 38 meV, and so the Huang–Rhys factor is 11. That makes the band 0.30 eV wide at half its height in the cold, and 0.38 eV at 300 K. The two states' parabolas cross 2.5 eV up, which is the classical barrier to capture without light. Any error in HSE06's gap passes into these energies. This capture is at the level (−1/−2), 2.49 eV above the valence-band top and 0.41 eV below the conduction-band bottom. That isn't among the levels above, since the state at a charge of −1 misses being stable by 0.15 eV where it comes nearest. In that state, with four unpaired electrons and 94% of the atoms' spin on one V, it has 3 O at 2.28 to 2.91 Å and 3 Sb at 3.08 to 3.27 Å, where Ca had 3 O at 2.36 Å and 3 Sb at 3.30 Å.", "At a charge of +2 and −2 at least one starting structure didn't settle, or rearranged the whole cell, and is left out. Where V has a partly filled d or f shell, its levels are less sure, since r²SCAN misplaces such a shell. At a charge of +3 a state with two unpaired electrons lay lowest in PBEsol, but had some of its charge in a band. So the one that was kept, with no unpaired electrons, may be an excited state, and that charge more stable than it seems. That near the conduction-band bottom, and at so high a charge, (0/−2) may not lie in the gap at all, given the error of the correction for the cell's size."]}, "run_times": {"this_property": ["Our DFT code, r²SCAN single point (16 atoms, 50 k-points): 10 s on 4 vCPUs (Intel Xeon).", "Our DFT code, HSE06 single point with band energies (16 atoms, 50 k-points, bands at 1 k-point): 49 s on 16 vCPUs (Intel Xeon).", "Our DFT code, r²SCAN single point with band energies (16 atoms, 108 k-points, bands at 4 k-points): 16 s on 4 vCPUs (Intel Xeon).", "Our DFT code, r²SCAN DFPT Γ-point phonons, permittivity and Born charges with their ground state (16 atoms, 81 k-points, further k-points of its own for the field's response): 46 s on 16 vCPUs (AMD EPYC).", "pydefect, finite-size charge corrections, 38 runs: 2 to 4 s each on 4 vCPUs, summing to 88 s.", "Its runs, timed or not, include those on the perfect crystal, and any on an element, but not those behind its hull of competing phases."]}}